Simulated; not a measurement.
{"formula": "K2NiPd2O6", "space_group": "C2/m", "property": "refractive index and optical absorption", "method": {"name": "r²SCAN+U by independent particles, moved to HSE06's gap, without excitons, local fields, phonons or spin–orbit coupling", "program": "dft", "known_error": "We have no test on magnets, and in our tests on 54 other crystals with direct gaps over 1.2 eV, it missed the refractive index measured below the gap by 3% on average."}, "notes": ["In a magnet one shift for all transitions is crude, and those within an ion's own shell, which colour many such crystals, are missing.", "The onsets share the error of HSE06's gap. In our tests on 44 magnetic insulators of 3d metals, HSE06 missed the measured gap, mostly an edge of absorption, by 0.7 eV on average, and was usually too wide.", "The remaining notes are on the crystal's structure and ground state.", "In our tests on oxides of divalent Mn or Ni, the gap in r²SCAN with a U was mostly too narrow, by up to 1.8 eV.", "r²SCAN+U can choose the wrong magnetic order, or give one to a crystal that really has none."], "values": {"refractive_index_at_long_wavelengths": 2.31, "electronic_permittivity": 5.35, "refractive_index_at_589_nm": 2.48, "refractive_index_at_589_nm_by_polarisation": {"perpendicular to the ab plane": 2.17, "at 3° from a": 2.61, "at 3° from b": 2.62}, "birefringence_at_long_wavelengths": 0.359, "birefringence_at_589_nm": 0.45, "abbe_number": 9.5, "onset_of_direct_absorption_at_1_per_μm_eV": 2.85, "onset_above_band_gap_eV": 0.03, "onset_of_direct_absorption_at_10_per_μm_eV": 3.37, "direct_absorption_at_589_nm_per_μm": 0, "efficiency_of_an_ideal_solar_cell_0.5_μm_thick_by_direct_absorption_percent": 6.0}, "structure": {"cell": {"a": 5.293, "b": 9.204, "c": 6.286, "beta": 105.52}, "sites": [["K", "4g", 0, 0.1638, 0], ["Ni", "2c", 0, 0, 0.5], ["Pd", "4h", 0, 0.334, 0.5], ["O", "4i", 0.2874, 0, 0.3305], ["O", "8j", 0.2238, 0.1711, 0.6684]], "relaxed_in": "r²SCAN+U (U = 2.4 eV on Ni)", "starting_structure": "a guess, made by putting other elements into another crystal's structure, and relaxing or resizing it with learned potentials"}, "ground_state": {"method": "r²SCAN+U", "program": "dft", "energy_above_hull_meV_per_atom": 0, "magnetic_order": "antiferromagnetic"}, "notes_on_the_results": {"notes": ["Every transition is moved up by 1.17 eV, which makes the least direct gap 2.82 eV, as in HSE06. That is also its band gap.", "The transition across r²SCAN+U's least direct gap is weak: its Kane energy 2|p|²/m is 0.05 eV, as a mean over polarisations. The first transition at that point whose mean Kane energy is 1 eV or more lies 1.97 eV higher.", "Some polarisation reaches 1 per μm at 2.82 eV, and at 2.99 eV all of them do, a spread of 0.17 eV. The first polarisation lies nearly perpendicular to the bc plane and the last perpendicular to the ab plane, 79° apart.", "Up to 10 eV, the mean ε₂, smoothed by 0.1 eV, has peaks of 5.4 at 3.9 eV, 9.5 at 4.9 eV, 4.2 at 7.3 eV and 1.8 at 8.6 eV.", "Sunlight (AM1.5G) offers 3.0 mA/cm² above the band gap of 2.82 eV, of which a film 500 nm thick on a mirror, with no reflection at its front, absorbs 2.6. With only the radiative loss of a perfect absorber with that gap, a film's efficiency would be 6.0%."]}, "run_times": {"this_property": ["HSE06 single point with band energies (22 atoms, 24 k-points, bands at 8 k-points, spin-polarised): 32 s on 16 vCPUs (AMD EPYC).", "r²SCAN+U single point with independent-particle optics (22 atoms, 120 k-points, 60-point k-mesh for the optics, 203 bands, k·p interpolation between the k-points, spin-polarised): 61 s on 16 vCPUs (AMD EPYC).", "r²SCAN+U single point with independent-particle optics (22 atoms, 120 k-points, 1 k-point for the optics, 62 empty bands, spin-polarised): 80 s on 16 vCPUs (Intel Xeon).", "Together these used 46 vCPU-minutes."]}}